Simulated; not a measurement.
{"formula": "Tb(IO3)3", "space_group": "P2_1/c", "property": "electric field gradients and quadrupole couplings", "method": {"name": "r²SCAN", "program": "our DFT code", "known_error": "In our tests on 74 crystals, 83 quadrupole couplings of various elements lay typically 10% from the measured ones, and within 25% four times in five, though small ones can be far off."}, "notes": ["The gradients are for atoms at rest. Vzz is the tensor's principal value of largest size. A coupling is the size of eQVzz/h, for the isotope's tabulated quadrupole moment Q (Stone, IAEA, INDC(NDS)-0833, 2021). A site's number counts its element's sites in the structure's order.", "Spin–orbit coupling is left out, which can move the gradients at and beside I. In our tests it moved some heavy elements' by next to nothing, and Bi's in Bi₂Se₃ by over half.", "Any hyperfine field from the 4f moments of Tb is left out.", "The remaining notes are on the crystal's structure and ground state.", "Tb is calculated as trivalent, with its 4f electrons held in the core, so their moment and levels are left out. Its PAW file is pslibrary's, regenerated with an added f projector that was set by agreement with VASP.", "Tb's filled 4f level can really lie above the anions' bands, and narrow the gap greatly.", "The gap in r²SCAN is usually too narrow, unless a real 4f level lies inside it.", "The ground state's values with spin–orbit coupling are our DFT code's without it, plus the changes that VASP finds in r²SCAN, since our DFT code can't add it with our PAW files that hold 4f electrons in the core."], "values": {"sites": {"Tb": {"Vzz_1e21_V_per_m2": null}, "I1": {"Vzz_1e21_V_per_m2": -56.1, "asymmetry": 0.1, "Vzz_axis": "at 54° to its shortest bond (to O)", "isotope": "127I", "quadrupole_coupling_size_MHz": 934, "highest_NQR_line_MHz": 280}, "I2": {"Vzz_1e21_V_per_m2": -58.0, "asymmetry": 0.18, "Vzz_axis": "at 57° to its shortest bond (to O)", "isotope": "127I", "quadrupole_coupling_size_MHz": 964, "highest_NQR_line_MHz": 287}, "I3": {"Vzz_1e21_V_per_m2": -53.8, "asymmetry": 0.06, "Vzz_axis": "at 58° to its shortest bond (to O)", "isotope": "127I", "quadrupole_coupling_size_MHz": 895, "highest_NQR_line_MHz": 268}, "O1": {"Vzz_1e21_V_per_m2": 13.5, "asymmetry": 0.1, "isotope": "17O", "quadrupole_coupling_size_MHz": 8.38, "highest_NQR_line_MHz": 2.51}, "O2": {"Vzz_1e21_V_per_m2": 13.3, "asymmetry": 0.26, "isotope": "17O", "quadrupole_coupling_size_MHz": 8.24, "highest_NQR_line_MHz": 2.44}, "O3": {"Vzz_1e21_V_per_m2": 15.1, "asymmetry": 0.12, "isotope": "17O", "quadrupole_coupling_size_MHz": 9.34, "highest_NQR_line_MHz": 2.79}, "O4": {"Vzz_1e21_V_per_m2": 13.7, "asymmetry": 0.24, "isotope": "17O", "quadrupole_coupling_size_MHz": 8.5, "highest_NQR_line_MHz": 2.52}, "O5": {"Vzz_1e21_V_per_m2": 14.5, "asymmetry": 0.19, "isotope": "17O", "quadrupole_coupling_size_MHz": 8.96, "highest_NQR_line_MHz": 2.67}, "O6": {"Vzz_1e21_V_per_m2": 14.7, "asymmetry": 0.01, "isotope": "17O", "quadrupole_coupling_size_MHz": 9.11, "highest_NQR_line_MHz": 2.73}, "O7": {"Vzz_1e21_V_per_m2": 14.3, "asymmetry": 0.45, "isotope": "17O", "quadrupole_coupling_size_MHz": 8.83, "highest_NQR_line_MHz": 2.55}, "O8": {"Vzz_1e21_V_per_m2": 14.4, "asymmetry": 0.08, "isotope": "17O", "quadrupole_coupling_size_MHz": 8.89, "highest_NQR_line_MHz": 2.66}, "O9": {"Vzz_1e21_V_per_m2": 14.2, "asymmetry": 0.04, "isotope": "17O", "quadrupole_coupling_size_MHz": 8.78, "highest_NQR_line_MHz": 2.63}}}, "structure": {"cell": {"a": 8.739, "b": 6.019, "c": 16.55, "beta": 114.61}, "sites": [["Tb", "4e", 0.1462, 0.2118, 0.1029], ["I", "4e", 0.0757, 0.185, 0.3563], ["I", "4e", 0.3564, 0.6478, 0.5213], ["I", "4e", 0.4185, 0.5985, 0.8012], ["O", "4e", 0.0569, 0.0583, 0.6882], ["O", "4e", 0.0915, 0.6083, 0.6691], ["O", "4e", 0.1184, 0.1222, 0.4704], ["O", "4e", 0.1288, 0.6211, 0.4892], ["O", "4e", 0.3432, 0.5877, 0.8883], ["O", "4e", 0.3423, 0.1746, 0.2557], ["O", "4e", 0.354, 0.0694, 0.9423], ["O", "4e", 0.3635, 0.0121, 0.6363], ["O", "4e", 0.3954, 0.0257, 0.1183]], "relaxed_in": "r²SCAN", "starting_structure": "a calculated one from the Materials Project"}, "ground_state": {"method": "r²SCAN", "program": "our DFT code", "energy_above_hull_meV_per_atom": 0, "magnetic_order_without_4f_moments": "none"}, "notes_on_the_results": {"notes": ["In 10²¹ V/m², Vzz comes out as +10.8 (asymmetry 0.55) at Tb. That isn't given as a value, since the 4f electrons are frozen as a round shell, which leaves out their own gradient.", "By Löwdin's projections, I1's p orbital along the axis of Vzz holds 1.15 electrons, and the two across it 0.83 each on average; I2's p orbital along the axis of Vzz holds 1.14 electrons, and the two across it 0.83 each on average; I3's p orbital along the axis of Vzz holds 1.17 electrons, and the two across it 0.84 each on average. These counts move charge from anions to cations, so they compare only between sites with like neighbours, and to about 0.03 electron. In our tests such counts followed large changes of a gradient, but not always those of about 10%."]}, "run_times": {"this_property": ["Our DFT code, r²SCAN single point with electric field gradients (52 atoms, 48 k-points): 39 s on 16 vCPUs (AMD EPYC).", "Our DFT code, r²SCAN single point (52 atoms, 48 k-points): 60 s on 16 vCPUs (AMD EPYC).", "Together these used 26 vCPU-minutes."]}}